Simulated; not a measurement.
{"formula": "YMg2Pd", "space_group": "Cmcm", "property": "electric field gradients and quadrupole couplings", "method": {"name": "r²SCAN", "program": "our DFT code", "known_error": "In our tests on 74 crystals, 83 quadrupole couplings of various elements lay typically 10% from the measured ones, and within 25% four times in five, though small ones can be far off."}, "notes": ["The gradients are for atoms at rest. Vzz is the tensor's principal value of largest size. A coupling is the size of eQVzz/h, for the isotope's tabulated quadrupole moment Q (Stone, IAEA, INDC(NDS)-0833, 2021).", "The gradient at Pd is what is left of large parts that cancel. In our repeats of gradients over 0.3 × 10²¹ V/m² that passed our other checks, our DFT code's and VASP's sizes differed by over a quarter at 3 of 36 sites of Pd and 12 of 55 of Pt."], "caution": "Some of these results are doubtful; see the notes after them.", "structure": {"cell": {"a": 4.186, "b": 10.139, "c": 8.288}, "sites": [["Y", "4c", 0, 0.0593, 0.25], ["Mg", "8f", 0, 0.35, 0.0537], ["Pd", "4c", 0, 0.7687, 0.25]], "relaxed_in": "r²SCAN", "starting_structure": "a calculated one from the Open Quantum Materials Database"}, "values": {"sites": {"Y": {"Vzz_1e21_V_per_m2": 5.69, "asymmetry": 0.18}, "Mg": {"Vzz_1e21_V_per_m2": -0.86, "asymmetry": 0.46, "Vzz_axis": "along c", "isotope": "25Mg", "quadrupole_coupling_size_MHz": 4.16, "highest_NQR_line_MHz": 1.2}, "Pd": {"Vzz_1e21_V_per_m2": 6.96, "asymmetry": 0.9, "isotope": "105Pd", "quadrupole_coupling_size_MHz": 111, "highest_NQR_line_MHz": 29.8}}}, "ground_state": {"method": "r²SCAN", "program": "our DFT code", "energy_above_hull_meV_per_atom": 0, "magnetic_order": "none"}, "notes_on_the_results": {"notes": ["At Y and Pd, a coarser mesh of k-points may change the gradient by up to a quarter, or by 0.04 × 10²¹ V/m² where it is small.", "Where the asymmetry is near 1, Vzz's sign and axis say little."]}, "run_times": {"this_property": ["Our DFT code, r²SCAN single point with electric field gradients, 2 runs (8 atoms): 8 s (1,024 k-points) and 14 s (2,240 k-points) on 16 vCPUs (AMD EPYC)."]}}